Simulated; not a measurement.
{"formula": "Fe3Rh", "space_group": "Fm-3m", "property": "Bader charges", "method": {"name": "r²SCAN, with Bader's analysis of the density", "program": "our DFT code", "known_error": "In our tests on over 100 crystals, our DFT code's and VASP's mean charges of an element differed by 0.01 e in the median, and by about 0.3 e at most, in perchlorates, where our DFT code's match a calculation with all the electrons."}, "notes": ["Sites are numbered by element in the order of the structure's list, and are given only where an element's atoms differ by 0.05 e or more.", "A Bader charge is not an oxidation state: in a salt it's usually smaller, and in an alloy it also counts how the atoms share the space.", "Our own script averages the atoms' charges, and gives any maximum of the density on a bond between two like atoms of a non-metal or metalloid to those atoms.", "Electrons between the atoms, as in an electride, count as an atom's unless the density has a maximum there.", "The remaining notes are on the crystal's structure and ground state.", "r²SCAN puts the magnetic metals Cr, Fe and Co too low in energy beside many of their compounds, so one that has been made can seem unstable, most of all where that element is among its competing phases.", "r²SCAN can give a metal moments that are too large, or that the real one lacks, and can choose the wrong order."], "caution": "The crystal's structure or ground state is in some doubt; see the notes after the results.", "structure": {"cell": {"a": 5.862}, "sites": [["Fe", "4a", 0, 0, 0], ["Fe", "8c", 0.25, 0.25, 0.25], ["Rh", "4b", 0.5, 0.5, 0.5]], "relaxed_in": "r²SCAN", "starting_structure": "a calculated one from the Open Quantum Materials Database"}, "values": {"mean_charges_e": {"Fe": 0.29, "Rh": -0.88}, "charges_of_unlike_sites_e": {"Fe1": 0.13, "Fe2": 0.37}, "mean_basin_volumes_Å3": {"Fe": 11.2, "Rh": 16.8}}, "ground_state": {"method": "r²SCAN", "program": "our DFT code", "energy_above_hull_meV_per_atom": 23, "magnetic_order": "ferromagnetic"}, "notes_on_the_results": {"notes": ["The remaining notes are on the crystal's structure and ground state.", "The crystal lies 23 meV per atom above another structure of this formula, one from Alexandria in space group P4/mmm.", "The ground state leaves out spin–orbit coupling, which is strong on Rh, and can change or remove the moments, and with them the order and any gap."]}, "run_times": {"this_property": ["Our DFT code, r²SCAN single point with Bader charges (4 atoms, 16×16×16 k-mesh, spin-polarised): 32 s on 4 vCPUs (Intel Xeon)."]}}